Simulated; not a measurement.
{"formula": "MnFeP2", "space_group": "Pmn2_1", "property": "band gap", "method": {"name": "HSE06, without phonons or spin–orbit coupling", "program": "dft", "known_error": "In our tests HSE06 closed several narrow gaps, of up to 0.3 eV, and an optical one of 0.75 eV. A zero can also be false where the real crystal has a lower symmetry."}, "notes": ["The run keeps the crystal's symmetry, so it could miss a gap that needs orbitals or charges to order.", "The remaining notes are on the crystal's structure and ground state.", "r²SCAN puts the magnetic metals Cr, Fe and Co too low in energy beside many of their compounds, so one that has been made can seem unstable, most of all where that element is among its competing phases.", "r²SCAN can give a metal moments that are too large, or that the real one lacks, and can choose the wrong order."], "caution": "The crystal's structure or ground state is in some doubt; see the notes after the results.", "structure": {"cell": {"a": 3.167, "b": 5.244, "c": 5.841}, "sites": [["Mn", "2a", 0, 0.2427, 0], ["Fe", "2a", 0, 0.7452, 0.0967], ["P", "2a", 0, 0.0569, 0.3692], ["P", "2a", 0, 0.5527, 0.7295]], "relaxed_in": "r²SCAN", "starting_structure": "a calculated one from the Open Quantum Materials Database"}, "values": {"band_gap_eV": 0.0}, "ground_state": {"method": "r²SCAN", "program": "dft", "energy_above_hull_meV_per_atom": 42, "band_gap_eV": 0.0, "magnetic_order": "ferrimagnetic"}, "notes_on_the_results": {"notes": ["Neither spin has a gap at the Fermi level in HSE06.", "The remaining notes are on the crystal's structure and ground state.", "Another structure of this formula, one from the Materials Project in space group Pmc2_1, lies 38 meV per atom below the crystal."]}, "run_times": {"this_property": ["HSE06 single point with band energies (8 atoms, 225 k-points, bands at 14 k-points, spin-polarised): 69 s on 16 vCPUs (Intel Xeon).", "HSE06 single point (8 atoms, 225 k-points, spin-polarised): 22 s on 16 vCPUs (AMD EPYC).", "Together these used 24 vCPU-minutes."]}}